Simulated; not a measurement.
{"formula": "TlLa2FeO6", "space_group": "P2_1/c", "property": "magnetic ground state among collinear orders", "method": {"name": "r²SCAN+U (U = 2.5 eV on Fe)", "program": "dft", "known_error": "On oxides and halides with a U in our tests, it told rightly whether a magnet has a net moment or is an antiferromagnet in 158 of 184, missed measured ordered moments by 0.3 μB on average, and gave an order to 10 of 11 that really have none. Its competing phases and elements may have used any of our builds. Put on one zero, their energies agreed within 0.13 meV per atom in nine of ten, but about one magnetic run in fifty ended in another state."}, "notes": ["The moments are spins alone, and a site's is that within a sphere whose radius is about 0.4 of its atom's shortest bond.", "A label such as O1 counts that element's sites, in the structure's order.", "The values with spin–orbit coupling rest on a further run, with no atom moved and the spins started along c. All the others leave it out.", "In our tests on oxides, the gap in r²SCAN with a U missed measured ones by 0.5 eV on average, and was about as often too wide as too narrow."], "caution": "Some of these results are doubtful; see the notes after them.", "structure": {"cell": {"a": 5.682, "b": 5.918, "c": 9.973, "beta": 124.97}, "sites": [["La", "4e", 0.2661, 0.0558, 0.7508], ["Fe", "2a", 0, 0, 0], ["Tl", "2d", 0.5, 0, 0.5], ["O", "4e", 0.1253, 0.0426, 0.2346], ["O", "4e", 0.2442, 0.7127, 0.0616], ["O", "4e", 0.3424, 0.185, 0.0538]], "relaxed_in": "r²SCAN+U (U = 2.5 eV on Fe)", "starting_structure": "a guess, made by putting other elements into a known structure and scaling its cell"}, "values": {"magnetic_order": "antiferromagnetic", "kind_of_order_is_decided_in_this_method": true, "net_moment_μB_per_formula_unit": 0.0, "site_moments_μB": {"Fe": [3.98, -3.98], "O1": [0.08, -0.08], "O2": [0.07, -0.07], "O3": [0.08, -0.08]}, "with_spin_orbit": {"sizes_of_spin_moments_μB": {"Fe": 3.97}}, "without_it_on_the_same_k_points": {"sizes_of_spin_moments_μB": {"Fe": 3.98}}, "list_of_orders": [{"order": "the ground state's order (spins opposed in all of the Fe–Fe pairs at 5.68 Å, half at 5.78 Å and all at 5.92 Å)", "energy_meV_per_magnetic_atom": -27}, {"order": "spins opposed in none of the Fe–Fe pairs at 5.68 Å, all at 5.78 Å and none at 5.92 Å", "energy_meV_per_magnetic_atom": -25}, {"order": "spins opposed in none of the Fe–Fe pairs at 5.68 Å, half at 5.78 Å and all at 5.92 Å", "energy_meV_per_magnetic_atom": -19.8}, {"order": "spins opposed in all of the Fe–Fe pairs at 5.68 Å, half at 5.78 Å and none at 5.92 Å", "energy_meV_per_magnetic_atom": -16.9}, {"order": "parallel spins", "energy_meV_per_magnetic_atom": 0}]}, "ground_state": {"method": "r²SCAN+U", "program": "dft", "energy_above_hull_meV_per_atom": 50}, "notes_on_the_results": {"notes": ["By their coarse meshes of k-points, the list's energies can be several meV off.", "Spins are opposed in all of the Fe–Fe pairs at 5.68 Å and in half at 5.78 Å. The spins form alternating (1 1 −1) layers, 4.1 Å apart.", "This is the lowest state found from nine collinear starts. The list's distances and energies, per Fe, are from rougher runs with fewer k-points, on the structure relaxed from parallel spins. With the two compared states relaxed and with the full k-points, this state lies 28 meV per Fe below parallel spins. The list leaves out further states, from −16.3 up."]}}